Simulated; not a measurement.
{"material": "amorphous Ta₅₀Zr₅₀ oxide", "family": "amorphous high-κ oxides", "design": {"base": "Zr", "second": "Ta", "second_percent": 50, "third": null, "third_percent": 0, "fourth": null, "fourth_percent": 0, "nitrogen": 0}, "nominal_atomic_percent": {"O": 69.23, "Ta": 15.38, "Zr": 15.38}, "method": "One cell of this glass, which learned potentials quenched from the melt and DFT then relaxed. One cell's values scatter about the glass's. Springs kept the hot anions from pairing. So fast a quench leaves more disorder than a real glass has, and the composition may really crystallise or unmix. VASP then calculated the cells in r²SCAN+rVV10 at one k-point, without spin. A cell counts as relaxed if no force is over 0.15 eV/Å. A learned potential proposes how the ions follow a strain or a field, and directions in which it slides are pinned. That can leave one cell's modulus a fifth too high. The moduli are Voigt's averages, an upper bound. Neighbours are counted within 1.32 times the cation's usual distance to its three nearest anions, and their means are over the cations. The mean bond length averages each kind of bond's median. The formation energy is from the elements' crystals and molecules, whose runs had their own cutoff and k-meshes, with no correction. The electrons' responses are plain r²SCAN's. The spectrum is of independent electrons on a finer mesh, with the empty bands raised by HSE06's shift. Tauc's line is fitted where α is 30,000 to 200,000 per cm, and no gap is given where it ends well below the cells' lowest transitions. The index is at 633 nm, from ε∞ in a finite field, with that spectrum's dispersion.", "check_against_measurements": {"summary": "Against measurements on dense films and bulk glasses of oxides and oxynitrides, this method's mean error, and its root-mean-square error in a change, were: density 1% low and 5% (45 cases); Young's modulus 18% low and 21% (29 cases); index 1% high and 3% (34 cases); dielectric constant κ 3% low and 37% (76 cases); Tauc gap 13% low and 23% (31 cases, and 1 with no value). Over amorphous materials of all sorts, they were 1% high and 2% for 50 bond lengths, and 1% high and 13% for 53 coordination numbers. No formation energy or thermal conductivity was compared.", "properties": {"density": {"bar": "met", "least_change_taken_as_resolved": "12%"}, "Young's modulus": {"bar": "missed, with an error in a change of 21% (23% among films), against a bar of 11% and 64% for predicting no change", "least_change_taken_as_resolved": "26%"}, "refractive index": {"bar": "missed, with an error in a change of 4.1% among films, against a bar of 3.5% and 19% for predicting no change", "least_change_taken_as_resolved": "7%"}, "dielectric constant κ": {"bar": "missed, with an error in a change of 37% (45% among films), against a bar of 15% and 90% for predicting no change", "least_change_taken_as_resolved": "57%"}, "Tauc gap": {"bar": "missed, with an error in a change of 23%, against a bar of 9% and 39% for predicting no change", "least_change_taken_as_resolved": "26%"}, "mean bond length": {"bar": "missed, with an error in a change of 2.7% among films, against a bar of 2% and 22% for predicting no change", "least_change_taken_as_resolved": "4%"}, "mean coordination number": {"bar": "missed, with an error in a change of 13% (15% among films), against a bar of 10% and 69% for predicting no change", "least_change_taken_as_resolved": "17%"}}}, "known_limit": "In the comparison with measurements, five of nine films with much La or Zr had a calculated κ of 1.6 to 1.8 times the measured one, though two of LaLuO₃ had a third too little. So a rise in κ that comes from adding either may not be real.", "atoms_in_the_cell": {"O": 72, "Ta": 16, "Zr": 16}, "density_g_per_cm3": 7.035, "youngs_modulus_gpa": 114.88, "mean_coordination": 6.281, "mean_bond_length_angstrom": 2.067, "formation_energy_ev_per_atom": -3.325, "bulk_modulus_gpa": 100.893, "shear_modulus_gpa": 43.84, "failures": [], "structure_from_the_learned_potential": {"cubic_cell_side_angstrom": 10.992, "positions_angstrom": {"O": [[2.548, 6.202, 1.689], [0.446, 2.401, 7.644], [2.79, 3.639, 9.201], [1.942, 0.21, 7.518], [2.62, 6.556, 7.781], [6.136, 0.371, 0.178], [2.589, 8.857, 8.456], [3.068, 5.405, 4.319], [7.802, 2.018, 9.804], [4.247, 9.442, 10.026], [6.646, 0.338, 7.716], [1.286, 1.209, 9.763], [0.777, 0.767, 1.493], [7.131, 7.351, 4.823], [10.831, 0.848, 5.47], [0.512, 3.159, 2.068], [10.124, 8.742, 0.388], [3.341, 2.389, 6.545], [1.954, 9.345, 0.347], [8.855, 2.476, 6.932], [6.537, 2.064, 2.198], [9.622, 0.268, 8.233], [0.163, 3.382, 10.405], [9.628, 0.58, 10.786], [9.544, 8.779, 4.076], [5.959, 7.718, 9.699], [7.776, 9.397, 9.919], [9.648, 8.319, 8.585], [10.774, 5.955, 7.802], [0.338, 5.573, 3.423], [7.615, 9.067, 1.595], [0.29, 8.072, 2.47], [3.026, 0.601, 0.341], [5.129, 7.922, 1.997], [4.968, 5.069, 1.104], [6.959, 4.153, 5.622], [10.567, 5.907, 0.909], [3.121, 1.028, 2.731], [5.113, 2.752, 10.641], [6.147, 2.803, 7.752], [4.364, 7.569, 4.52], [0.791, 6.959, 9.859], [8.112, 3.852, 3.395], [5.915, 1.866, 5.074], [1.752, 7.556, 5.637], [5.892, 5.162, 3.623], [8.19, 0.225, 5.463], [9.26, 1.22, 2.624], [3.501, 6.407, 10.222], [8.603, 6.225, 2.783], [5.322, 4.918, 9.138], [9.274, 5.581, 5.56], [4.615, 10.321, 1.909], [8.946, 3.441, 0.838], [2.975, 3.237, 0.815], [3.902, 10.594, 4.793], [8.544, 6.445, 9.968], [4.481, 5.005, 6.434], [7.233, 6.087, 7.626], [10.505, 3.388, 4.451], [0.544, 9.792, 9.124], [4.748, 7.584, 7.147], [6.368, 9.755, 4.126], [7.598, 8.699, 7.127], [4.482, 2.936, 3.224], [0.058, 9.259, 6.381], [1.206, 4.634, 6.123], [1.906, 2.48, 4.291], [2.642, 8.911, 3.04], [3.778, 0.928, 8.923], [9.426, 4.079, 8.624], [0.996, 10.608, 3.596]], "Ta": [[4.11, 4.526, 10.548], [7.324, 1.514, 6.463], [4.671, 9.276, 3.638], [2.479, 10.48, 9.617], [2.374, 2.193, 8.103], [4.072, 7.685, 8.94], [6.029, 4.668, 7.389], [3.434, 6.603, 6.025], [7.719, 7.674, 8.729], [2.261, 10.491, 1.957], [1.404, 4.354, 4.323], [1.362, 2.329, 0.461], [0.117, 0.043, 7.051], [9.696, 9.813, 9.924], [7.771, 5.698, 4.492], [6.311, 3.275, 3.748]], "Zr": [[0.732, 8.742, 4.293], [5.977, 9.244, 0.449], [0.752, 7.73, 7.904], [10.25, 4.203, 6.674], [9.207, 8.052, 2.136], [1.212, 7.301, 0.822], [5.935, 1.353, 9.333], [9.742, 2.169, 9.171], [4.615, 1.625, 1.377], [3.706, 1.597, 4.699], [10.264, 5.487, 9.851], [10.986, 1.516, 3.501], [9.883, 4.477, 2.37], [7.914, 9.222, 5.273], [8.209, 1.654, 0.991], [4.285, 6.198, 2.655]]}}, "structure_relaxed_by_dft": {"cubic_cell_side_angstrom": 10.913, "positions_angstrom": {"O": [[2.652, 5.706, 1.449], [0.42, 2.432, 7.577], [2.688, 3.632, 9.284], [1.958, 0.264, 7.39], [2.649, 6.476, 7.775], [6.125, 0.405, 0.251], [2.627, 8.823, 8.29], [3.027, 5.409, 4.22], [7.722, 2.029, 9.775], [4.279, 9.448, 9.86], [6.538, 0.362, 7.721], [1.246, 1.189, 9.653], [0.773, 0.708, 1.473], [7.044, 7.32, 4.85], [10.706, 0.848, 5.399], [0.527, 3.125, 2.073], [10.109, 8.734, 0.293], [3.319, 2.449, 6.521], [1.996, 9.264, 0.264], [8.79, 2.489, 6.919], [6.455, 2.054, 2.254], [9.538, 0.291, 8.147], [0.142, 3.358, 10.354], [9.576, 0.621, 10.711], [9.528, 8.571, 3.924], [5.944, 7.683, 9.649], [7.732, 9.405, 9.789], [9.601, 8.262, 8.476], [10.719, 5.894, 7.762], [0.338, 5.599, 3.404], [7.627, 8.826, 1.484], [0.413, 8.033, 2.289], [2.981, 0.629, 0.324], [5.113, 7.828, 1.958], [5.144, 5.043, 1.086], [6.863, 4.128, 5.652], [10.464, 5.955, 0.952], [3.08, 0.995, 2.736], [5.0, 2.815, 10.604], [6.085, 2.86, 7.809], [4.375, 7.487, 4.497], [0.782, 6.924, 9.784], [8.029, 3.767, 3.465], [5.812, 1.819, 5.116], [1.727, 7.476, 5.646], [5.837, 5.142, 3.64], [8.096, 0.236, 5.464], [9.181, 1.167, 2.608], [3.372, 6.608, 10.303], [8.496, 6.101, 2.796], [4.968, 5.096, 9.073], [9.226, 5.572, 5.542], [4.525, 10.214, 1.872], [8.845, 3.439, 0.868], [2.952, 3.193, 0.938], [3.887, 10.44, 4.76], [8.482, 6.496, 9.973], [4.41, 4.898, 6.325], [7.196, 6.039, 7.634], [10.424, 3.386, 4.371], [0.568, 9.737, 8.94], [4.782, 7.455, 7.071], [6.421, 9.701, 3.95], [7.557, 8.684, 7.02], [4.388, 2.941, 3.281], [0.018, 9.186, 6.269], [1.236, 4.615, 6.035], [1.852, 2.414, 4.308], [2.678, 8.689, 2.935], [3.732, 0.984, 8.849], [9.291, 4.098, 8.593], [1.048, 10.446, 3.582]], "Ta": [[3.893, 4.653, 10.707], [7.245, 1.525, 6.477], [4.697, 9.171, 3.596], [2.491, 10.419, 9.477], [2.327, 2.253, 8.067], [4.082, 7.641, 8.86], [5.884, 4.699, 7.456], [3.421, 6.515, 5.987], [7.684, 7.674, 8.625], [2.285, 10.342, 1.926], [1.4, 4.31, 4.232], [1.36, 2.274, 0.457], [0.12, 0.037, 6.975], [9.637, 9.808, 9.798], [7.684, 5.665, 4.529], [6.221, 3.238, 3.812]], "Zr": [[0.726, 8.557, 4.2], [5.985, 9.155, 0.429], [0.769, 7.683, 7.802], [10.191, 4.187, 6.644], [9.271, 7.795, 1.928], [1.408, 7.172, 0.728], [5.831, 1.395, 9.34], [9.642, 2.187, 9.118], [4.556, 1.653, 1.408], [3.632, 1.534, 4.722], [10.143, 5.476, 9.815], [0.014, 1.439, 3.452], [9.762, 4.399, 2.422], [7.948, 9.153, 5.142], [8.097, 1.636, 1.005], [4.31, 6.111, 2.646]]}}, "run_times": ["melt and quench on the learned potential PET-MAD-S 1.6 (with VASP's single points, to correct its pressure), 6 runs (104 atoms): 6,537 to 24,357 s each on 4 vCPUs (AMD EPYC).", "r²SCAN+rVV10 relaxation in VASP, 6 runs (104 atoms): 391 to 709 s each on 16 vCPUs (AMD EPYC, Intel Xeon).", "r²SCAN response to a field in VASP, 4 runs (104 atoms): 1,030 to 4,648 s each on 16 vCPUs (AMD EPYC, Intel Xeon).", "r²SCAN+rVV10 force constants in VASP, 4 runs (104 atoms): 431 to 906 s each on 16 vCPUs (AMD EPYC, Intel Xeon).", "r²SCAN+rVV10 elastic constants in VASP, 6 runs (104 atoms): 787 to 1,192 s each on 16 vCPUs (AMD EPYC, Intel Xeon).", "HSE06 levels in VASP, 4 runs (104 atoms): 177 to 337 s each on 16 vCPUs (AMD EPYC, Intel Xeon).", "r²SCAN optical spectrum in VASP, 4 runs (104 atoms): 842 to 1,253 s each on 16 vCPUs (AMD EPYC)."]}